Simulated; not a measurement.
{"formula": "AsN", "space_group": "C2/m", "property": "band gap", "method": {"name": "HSE06, without phonons or spin–orbit coupling, but for the values that name the coupling", "program": "dft", "known_error": "In our tests on 150 semiconductors to which it gave 1 to 4 eV, HSE06 missed the measured gap by 0.3 eV on average, and was up to about 1 eV too narrow in ionic ones."}, "notes": ["HSE06's band edges were sought on its k-mesh, at points where the ground state's bands lie at or near their edges, and where its own levels pointed to a narrower gap. So a place that symmetry doesn't fix is usually taken from those bands, and is only rough.", "The change that spin–orbit coupling makes to the gap is from HSE06 made self-consistent with it.", "In our tests on 16 gaps under 4 eV, HSE06 with the coupling was 0.2 eV narrower than measured on average, and it can be 1 eV narrower in an ionic crystal.", "Coordinates of k are in the reciprocal axes of the conventional cell."], "structure": {"cell": {"a": 6.192, "b": 3.566, "c": 8.64, "beta": 98.53}, "sites": [["As", "4i", 0.15, 0, 0.4199], ["N", "4i", 0.4529, 0, 0.0488]], "relaxed_in": "r²SCAN+rVV10", "starting_structure": "a calculated one from the Alexandria database"}, "values": {"band_gap_eV": 2.27, "gap_type": "indirect", "valence_top_at": "zone-boundary point k = (0, 0, 0.5)", "conduction_bottom_at": "near k = (0.32, 0.32, −0.32)", "least_direct_gap_eV": 2.82, "least_direct_gap_at": "near k = (0.26, 0.27, −0.13)", "band_gap_with_spin_orbit_eV": 2.14, "least_direct_gap_with_spin_orbit_eV": 2.77}, "ground_state": {"method": "r²SCAN+rVV10", "program": "dft", "energy_above_hull_meV_per_atom": 24, "band_gap_eV": 1.91, "magnetic_order": "none"}, "run_times": {"this_property": ["HSE06 single point with band energies (4 atoms, 98 k-points, bands at 11 k-points): 9 s on 16 vCPUs (AMD EPYC).", "r²SCAN+SOC single point with band energies (4 atoms, 72 k-points, with a search for the band edges over many further k-points): 6 s on 16 vCPUs (AMD EPYC).", "HSE06+SOC single point with band energies (4 atoms, 98 k-points, bands at 4 k-points): 37 s on 16 vCPUs (AMD EPYC).", "r²SCAN single point, 2 runs (4 atoms): 4 s (98 k-points) and 7 s (432 k-points) on 4 vCPUs (AMD EPYC).", "r²SCAN single point with band energies, 3 runs (4 atoms, 98 k-points): from 5 s (bands at 46 k-points) to 9 s (bands at 165 k-points) on 4 vCPUs (AMD EPYC), summing to 19 s.", "Together these used 16 vCPU-minutes."]}}